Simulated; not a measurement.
{"formula": "C12H14FeN4O6", "space_group": "P-1", "property": "effective masses", "method": {"name": "r²SCAN+rVV10 without spin–orbit coupling or phonons, as the bare bands' conductivity masses, averaged over each edge's carriers at 300 K", "program": "The DFT code and BoltzTraP2 26.3.1"}, "notes": ["A carrier's mass is the harmonic mean over directions.", "The distance to the next band is the least at one k-point, among the states within 0.1 eV of the edge.", "The moments are held in their order, which a real crystal may have lost at 300 K. Another order, even of nearly the same energy, can halve or double a heavy mass.", "Values are capped at 50 mₑ. A heavier mass is only rough, and the interpolation's noise can make it far too light.", "The remaining notes are on the crystal's structure and ground state.", "Without a U, the gap in r²SCAN+rVV10 of a compound with moments on an open d shell can be several times too narrow.", "r²SCAN+rVV10 can choose the wrong magnetic order, or give one to a crystal that really has none."], "caution": "Some of these results are doubtful; see the notes after them.", "structure": {"cell": {"a": 5.021, "b": 6.241, "c": 12.153, "alpha": 104.09, "beta": 90.56, "gamma": 111.97}, "sites": [["Fe", "1a", 0, 0, 0], ["C", "2i", 0.0054, 0.1097, 0.7817], ["C", "2i", 0.0448, 0.1092, 0.6689], ["C", "2i", 0.1496, 0.7533, 0.1469], ["C", "2i", 0.2233, 0.8424, 0.7682], ["C", "2i", 0.2596, 0.8418, 0.6544], ["C", "2i", 0.3942, 0.6873, 0.5838], ["O", "2i", 0.172, 0.7748, 0.0448], ["O", "2i", 0.2498, 0.634, 0.1896], ["O", "2i", 0.3947, 0.2955, 0.0685], ["N", "2i", 0.0979, 0.9758, 0.8317], ["N", "2i", 0.1709, 0.9768, 0.6049], ["H", "2i", 0.0343, 0.7854, 0.3713], ["H", "2i", 0.2272, 0.5273, 0.5274], ["H", "2i", 0.3006, 0.737, 0.8088], ["H", "2i", 0.3734, 0.4461, 0.1086], ["H", "2i", 0.4627, 0.2163, 0.4706], ["H", "2i", 0.4369, 0.6799, 0.9741], ["H", "2i", 0.487, 0.373, 0.3632]], "relaxed_in": "r²SCAN+rVV10", "starting_structure": "a measured one from the Crystallography Open Database"}, "values": {"electron_mass_mₑ": 1.6, "electron_masses_by_direction_mₑ": {"at 24° from [1−1−1]": 0.87, "at 15° from [101]": 1.9, "at 12° from the normal to the ac plane": 4.4}, "electron_density_of_states_mass_mₑ": 1.7, "effective_density_of_conduction_states_at_300_K_per_cm3": 5.7e+19, "distance_to_the_next_conduction_band_of_its_spin_eV": 0.23, "hole_mass_mₑ": "over 50", "hole_masses_by_direction_mₑ": {"at 30° from a": "over 50", "at 19° from [111]": "over 50", "at 18° from the normal to the ac plane": "over 50"}, "hole_density_of_states_mass_mₑ": 19, "effective_density_of_valence_states_at_300_K_per_cm3": 2.1e+21, "distance_to_the_next_valence_band_of_its_spin_eV": 1.02}, "ground_state": {"method": "r²SCAN+rVV10", "program": "dft", "energy_above_hull_meV_per_atom": 184, "magnetic_order": "antiferromagnetic"}, "notes_on_the_results": {"notes": ["Holes: 190 mₑ at 30° from a, 350 at 19° from [111] and 950 at 18° from the normal to the ac plane, with a harmonic mean of 330. Their density-of-states mass, with all bands and valleys, is 19.4 mₑ. At the edge's own wavevector, the next band of its spin lies 1.03 eV lower. Among the states within 0.1 eV of the edge, that vertical distance falls to about 1.02 eV.", "The gap of these bands, 0.68 eV, is well under HSE06's, 1.78, but HSE06 can overstate the gaps of such compounds, so either may be the nearer.", "The magnetic cell is twice as large as the crystal's primitive cell. That folds the bands, so the next band can be the same one, brought from another wavevector.", "The remaining notes are on the crystal's structure and ground state.", "Its volume ends 8% smaller than in the measured structure from which it began. The calculation leaves out thermal and zero-point expansion."], "on_the_method": {"known_error": "We have no test on magnets or on crystals of molecules or on bands as narrow as its holes', whose masses depend strongly on the functional, and whose real carriers often hop as small polarons."}}, "run_times": {"this_property": ["r²SCAN+rVV10 single point with band energies, 6 runs (74 atoms, 72 k-points, spin-polarised): from 56 s (bands at 1 k-point) to 3.5 min (bands at 320 k-points) on 16 vCPUs (AMD EPYC), summing to 14 min.", "BoltzTraP2, band interpolation and Boltzmann transport (74 atoms, 8 bands, 573 irreducible k-points): 5 s on 4 vCPUs (Intel Xeon).", "Together these used 3.6 vCPU-hours."]}}